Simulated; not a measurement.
{"formula": "ScSe2", "space_group": "C2/m", "property": "doping limits", "method": {"name": "r²SCAN supercells of the charged native defects, at one k-point, corrected for their size, and set against HSE06's band edges", "program": "VASP 6.6.1, with our DFT code for the band edges and the permittivity, and pydefect 0.10.1 for the correction", "known_error": "Where two crystals' limits differed by 0.75 eV or more, the one with the lower value had reached the higher measured carrier density in 26 of 26 p-type pairs, mostly against three oxides, and 36 of 47 n-type ones, and in wide gaps the limits can be too hopeful by 0.7 eV or more."}, "notes": ["The limits are from vacancies of Sc and Se; the vacancy of a whole Se₂ group; interstitial Sc and Se; the antisites Sc on Se and Se on Sc. Net charges are in brackets, with any spin. The elements' usual charges are no guide here, so each is taken with its electrons paired at growing charges of both signs, up to one that is too great for it, and beyond 4 only as far as its ions' full charges lead. One that involves only Sc keeps its usual charge, though. Unpaired electrons are tried where one of those states has a level for them. A listed state needn't be the defect's stable one anywhere in the gap, and at a high charge may include carriers that the host traps beside it. A defect that rebuilds its bonds in a way that wasn't calculated may cost less, which would make a limit too hopeful. No group was calculated as an interstitial. The supercell has 48 atoms, and its images lie 9.5 Å apart. There, at one mean-value k-point, away from Γ, VASP relaxed 81 defect structures with PBEsol, and then, with r²SCAN, each defect's best at each charge that it held. A relaxation stops, often at its first step in the second functional, once it is predicted to gain under 4 meV more in the first or 8 meV in the second, and that gain is counted. One that runs out of steps may have up to 50 meV left. The size correction (after Kumagai and Oba) uses a static permittivity of 12 to 24 by axis.", "A limit is the Fermi level at which the first of these native defects costs nothing, and says nothing of whether a dopant dissolves or is shallow."], "caution": "Some of these results are doubtful; see the notes after them.", "structure": {"cell": {"a": 14.258, "b": 3.891, "c": 5.368, "beta": 99.61}, "sites": [["Sc", "4i", 0.1761, 0, 0.2168], ["Se", "4i", 0.1872, 0, 0.7228], ["Se", "4i", 0.459, 0, 0.7884]], "relaxed_in": "r²SCAN", "starting_structure": "a calculated one from the Alexandria database"}, "values": {"host_band_gap_eV": 0.9, "p_type_limit_above_valence_band_eV": null, "n_type_limit_below_conduction_band_eV": 0.17, "growth_for_these_limits": "the only one that competing phases leave"}, "ground_state": {"method": "r²SCAN", "program": "our DFT code", "energy_above_hull_meV_per_atom": 58, "magnetic_order": "none"}, "notes_on_the_results": {"notes": ["Aligned by the mean electrostatic potential, HSE06's valence-band top lies 0.21 eV below r²SCAN's, and its conduction-band bottom 0.27 eV above r²SCAN's, whose gap is 0.41 eV with the supercell's settings. The chemical potentials are bounded by the crystal's competing phases, calculated in our DFT code with r²SCAN at 0 K. Any lower form of its own formula is ignored. These energies put the crystal 58 meV per atom above its competing phases of other formulas, so it is taken as level with them, which narrows the chemical potentials' range or fixes them. No growth is in equilibrium with so unstable a crystal. Its own atoms' chemical potentials are on average 0.06 eV higher than those that are used, and one element's may be many times that, which could shift a limit either way.", "p-type limit: not settled, since the atoms didn't settle around one form of Sc on Se (3+), which might pin first. The structures that did settle put it at −0.19 eV or more, counted from the valence-band top into the gap. Only with the Fermi level at that value would interstitial Sc (3+) cost nothing. This is with chemical potentials, counted from the elements at 0 K, of −4.92 eV for Sc and 0.00 eV for Se, in equilibrium with elemental Se and solid Sc₂Se₃ from the Materials Project.", "In that growth, with the Fermi level at the valence-band top, the formation energies, in the order in which the donors would pin it, are 0.57 eV for interstitial Sc (3+), 2.12 eV for interstitial Se (4+), 0.56 eV for Se on Sc (+), 1.78 eV for Sc on Se (3+), 1.26 eV for interstitial Sc (2+, spin 1/2), 2.11 eV for interstitial Se (3+, spin 1/2), 1.65 eV for the Se₂ vacancy (2+), 2.49 eV for the Se vacancy (3+, spin 1/2), 1.85 eV for interstitial Se (2+), 2.11 eV for the Se vacancy (2+), 2.18 eV for interstitial Se (+, spin 1/2) and 2.60 eV for Sc on Se (+). Where a defect costs more at a greater charge, by these energies it never takes that charge with the Fermi level in the gap. For the Se vacancy (4+) and Sc on Se (5+) there is only a rough estimate from PBEsol, by which each would pin the Fermi level later. Interstitial Sc (3+) has 6 Se at 2.69 Å.", "n-type limit: 0.17 eV, counted from the conduction-band bottom into the gap. With the Fermi level there, the Sc vacancy (3−) costs nothing. By HSE06's edges that is too near the edge to tell whether n-type doping is hindered. This is in the same growth.", "In that growth, with the Fermi level at the conduction-band bottom, the formation energies, in the order in which the acceptors would pin it, are −0.52 eV for the Sc vacancy (3−), 0.52 eV for the Sc vacancy (2−, spin 1/2), 0.61 eV for Se on Sc (−), 1.62 eV for interstitial Se (2−), 3.25 eV for Sc on Se (4−, spin 1/2), 2.95 eV for Sc on Se (3−), 3.85 eV for the Se₂ vacancy (2−), 4.50 eV for the Se vacancy (2−), 3.47 eV for Sc on Se (−) and 3.74 eV for the Se₂ vacancy (−, spin 1/2). Where a defect costs more at a greater charge, by these energies it never takes that charge with the Fermi level in the gap. Around the Sc vacancy (3−), its 6 nearest Se (at first 2.68 to 2.73 Å away) move by up to 0.7 Å outwards.", "The Se₂ vacancy (4+), the Se₂ vacancy (3+), Se on Sc (3+) and Se on Sc (2+) are left out, since each doesn't hold that charge here, and takes electrons from the valence band or from distant atoms. The Se vacancy (4−), the Se vacancy (−), the Se vacancy (3−), the Se₂ vacancy (4−), the Se₂ vacancy (3−), interstitial Se (4−), interstitial Se (3−), Sc on Se (2−), Se on Sc (3−) and Se on Sc (2−) are left out, since each doesn't hold that charge here, and gives electrons to the conduction band or to distant atoms. Whether a defect holds a charge was tested only in PBEsol or r²SCAN, so a state that is left out might be held with the Fermi level between r²SCAN's band edge and HSE06's. The n-type limit lies beyond r²SCAN's own band edge, so such a state could pin the Fermi level sooner. A hole or an electron in a wide orbital that is made of a band's own states is taken to move with that band's edge from r²SCAN to HSE06. The formation energies above include that change, which is 0.21 eV for the Se vacancy (3+, spin 1/2), 0.27 eV for interstitial Sc (2+, spin 1/2), 0.55 eV for Sc on Se (+), 0.21 eV for the Sc vacancy (2−, spin 1/2), 1.10 eV for the Se vacancy (2−), 1.10 eV for the Se₂ vacancy (2−), 0.82 eV for the Se₂ vacancy (−, spin 1/2) and 0.27 eV for Sc on Se (4−, spin 1/2).", "The remaining notes are on the crystal's structure and ground state.", "In r²SCAN, a gap as narrow as this crystal's is often half the real one, or less."]}, "run_times": {"this_property": ["Our DFT code, r²SCAN single point (6 atoms, 72 k-points): 6 s on 4 vCPUs (AMD EPYC).", "Our DFT code, HSE06 single point with band energies (6 atoms, 135 k-points, bands at 6 k-points): 2.0 min on 16 vCPUs (AMD EPYC).", "Our DFT code, r²SCAN single point with band energies (6 atoms, 144 k-points, bands at 4 k-points): 7 s on 4 vCPUs (AMD EPYC).", "Our DFT code, r²SCAN DFPT Γ-point phonons, permittivity and Born charges with their ground state (6 atoms, 162 k-points, further k-points of its own for the field's response): 33 s on 16 vCPUs (AMD EPYC).", "pydefect, finite-size charge corrections, 106 runs: 2 to 3 s each on 4 vCPUs, summing to 4.3 min.", "Its runs, timed or not, include those on the perfect crystal, and any on an element, but not those behind its hull of competing phases."]}}